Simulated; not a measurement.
{"formula": "Pt", "space_group": "R-3m", "property": "relaxed structure and formation energy", "method": {"name": "r²SCAN", "program": "dft", "known_error": "On elements in our tests, it missed measured volumes by 1.5% on average. Its competing phases and elements may have used any of our builds. Put on one zero, their energies agreed within 0.13 meV per atom in nine of ten, but about one magnetic run in fifty ended in another state."}, "notes": ["A learned potential took the relaxation's first steps, and DFT finished it. No distortion of lower symmetry was looked for, except any that an order of spins or orbitals brings, so the crystal may be unstable against one.", "The values with spin–orbit coupling rest on a further run, with no atom moved. All the others leave it out.", "The hull is built from a list of measured and predicted phases of these elements, in the same method. Most of those were relaxed by a learned potential and then loosely by DFT, which in a few left the potential's cell as it was.", "In our tests the cohesive energies of 22 transition metals missed by 0.4 eV per atom on average, and a compound carries its elements' errors in proportion.", "The states at the Fermi level are averaged over about 0.1 eV.", "A label such as Pt1 counts that element's sites, in the structure's order.", "The formation energy is relative to fcc Pt."], "structure": {"cell": {"a": 2.75, "c": 21.107}, "sites": [["Pt", "3a", 0, 0, 0], ["Pt", "6c", 0, 0, 0.2227]], "relaxed_in": "r²SCAN", "before_relaxation": {"source": "a calculated one from the Open Quantum Materials Database", "space_group": "R-3m", "cell": {"a": 2.788, "c": 20.795}, "sites": [["Pt", "3a", 0, 0, 0], ["Pt", "6c", 0, 0, 0.2228]]}}, "values": {"formation_energy_eV_per_atom": 0.044, "energy_above_hull_meV_per_atom": 44, "cohesive_energy_eV_per_atom": 5.64, "band_gap_eV": 0.0, "states_at_fermi_level_per_eV_per_atom": 1.67, "unenhanced_sommerfeld_coefficient_mJ_per_K2_per_mol_of_atoms": 3.94, "density_g_per_cm3": 21.09, "volume_Å3_per_atom": 15.36, "magnetic_order": "none", "list_of_orders": [{"order": "parallel spins (0.2 μB on Pt)", "energy_meV_per_magnetic_atom": -0.6}, {"order": "no moments", "energy_meV_per_magnetic_atom": 0}], "formation_energy_with_spin_orbit_eV_per_atom": 0.04, "band_gap_with_spin_orbit_eV": 0.0, "states_at_fermi_level_with_spin_orbit_per_eV_per_atom": 1.58, "dimensions_of_bonding": 3, "is_polar": false, "nearest_neighbours_Å": {"Pt–Pt": 2.75}, "neighbours": {"Pt1": "12 Pt (6 at 2.75 and 6 at 2.82 Å) [cuboctahedron]", "Pt2": "12 Pt (6 at 2.75, 3 at 2.82 and 3 at 2.85 Å) [anticuboctahedron]"}}, "measured": ["Measured on Pt (Fm-3m): Sommerfeld coefficient 6.8 mJ/(K²·mol of atoms) (low-temperature calorimetry).", "Measured on Pt (Fm-3m): Sommerfeld coefficient 6.54 mJ/(K²·mol of atoms).", "Measured on Pt (phase not stated): band gap 0 eV (a metal, no gap).", "Measured on Pt (Fm-3m): band gap 0 eV (a metal, no gap).", "Measured on Pt (Fm-3m): cohesive energy 565.7 kJ/mol, or 5.863 eV per atom (enthalpy of atomisation).", "Measured on Pt (ccp): cohesive energy 566 kJ/mol (heat of atomization at 298 K).", "Measured on Pt (Fm-3m): cohesive energy 5.6 eV per atom (sublimation energy).", "Measured on Pt (fc cubic, Fm-3m): density 21.5 g/cm³ (293 K).", "Measured on Pt (native platinum, Fm-3m): density 21.45 g/cm³.", "Measured on Pt (cubic, Fm-3m): density 21.5 g/cm³ (298 K).", "Measured on Pt (Fm-3m): volume 15.08 Å³/atom (diffraction)."], "notes_on_the_results": {"notes": ["Another structure of this formula, a measured one (COD 4334349) in space group Fm-3m, lies 42 meV per atom below the crystal. That structure has a formation energy of 0.002 eV per atom and 15.3 Å³ per atom, and is listed with 1 atom in its primitive cell. On its own mesh of k-points, that structure's gap is zero in r²SCAN.", "This is the lowest state found from seven collinear starts. The list's distances and energies, per Pt, are from rougher runs with fewer k-points, on the structure relaxed from parallel spins. With the two compared states relaxed and with the full k-points, the lowest of them loses its moments."]}, "run_times": {"relaxation_and_ground_state": ["The learned potential PET-MAD, first guess at the structure, which DFT may not use (3 atoms): 11 s on 4 vCPUs (AMD EPYC).", "r²SCAN single point, 8 runs: from 5 s (3 atoms, 784 k-points, light settings) to 13 s (6 atoms, 392 k-points, spin-polarised, light settings) on 4 vCPUs (AMD EPYC), summing to 72 s.", "r²SCAN relaxation (3 atoms, 1,024 k-points, 4 steps): 9 s on 4 vCPUs (AMD EPYC).", "r²SCAN relaxation, 3 runs (3 atoms, 5,488 k-points): from 11 s (6 steps) to 20 s (spin-polarised, 5 steps) on 16 vCPUs (AMD EPYC), summing to 50 s.", "r²SCAN single point with band energies (3 atoms, 1,152 k-points, bands at 525 k-points): 11 s on 4 vCPUs (AMD EPYC).", "r²SCAN single point with density of states (3 atoms, 3,267 k-points): 14 s on 4 vCPUs (AMD EPYC).", "r²SCAN+SOC single point with density of states (3 atoms, 3,267 k-points): 18 s on 16 vCPUs (AMD EPYC).", "Together these used 26 vCPU-minutes."]}}